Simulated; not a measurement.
{"formula": "Sr2BiInO6", "space_group": "P2_1/c", "property": "band gap under pressure", "method": {"name": "r²SCAN, from cells of slightly less and more volume with the shape and atoms relaxed, at 0 K", "program": "dft", "known_error": "In our tests of r²SCAN on nine mostly stiff crystals without moments, the gap's dE/d ln V was on average 1.0 eV from the measured one and its dE/dP 7 meV per GPa, though a soft crystal's error per GPa can be many times that."}, "notes": ["The slopes leave out spin–orbit coupling, which can change them.", "The remaining notes are on the crystal's structure and ground state.", "The gap of an oxide of Zn, Cd, In or tetravalent Sn in r²SCAN is often half the real one."], "caution": "The crystal's structure or ground state is in some doubt; see the notes after the results.", "values": {"gap_slope_with_pressure_meV_per_GPa": 46.6, "gap_slope_with_log_volume_eV": -6.27, "least_direct_gap_slope_with_log_volume_eV": -5.52, "hydrostatic_bulk_modulus_GPa": 134}, "structure": {"cell": {"a": 5.822, "b": 5.909, "c": 10.103, "beta": 125.15}, "sites": [["Sr", "4e", 0.2604, 0.0422, 0.7506], ["Bi", "2a", 0, 0, 0], ["In", "2d", 0.5, 0, 0.5], ["O", "4e", 0.1608, 0.0275, 0.2467], ["O", "4e", 0.249, 0.7119, 0.0464], ["O", "4e", 0.334, 0.2047, 0.0443]], "relaxed_in": "r²SCAN", "starting_structure": "a calculated one from the Alexandria database"}, "ground_state": {"method": "r²SCAN", "program": "dft", "energy_above_hull_meV_per_atom": 0, "band_gap_eV": 1.51, "band_gap_with_spin_orbit_eV": 1.53, "magnetic_order": "none"}, "notes_on_the_results": {"notes": ["With 2% less and more volume (steps of 0.02 in ln V), and the shape and atoms relaxed, the pressure changes by +2.82 and −2.56 GPa, which is a bulk modulus of 134 GPa. Each 1% of volume changes a by 0.32%, b by 0.34% and c by 0.34%, and the angles too.", "The r²SCAN gap changes by +129 meV when squeezed and by −122 meV when stretched, so dE/d ln V is −6.27 eV and dE/dP is 46.6 meV per GPa.", "The least direct gap changes by +111 meV when squeezed and by −110 meV when stretched, so its dE/d ln V is −5.52 eV and its dE/dP is 41.1 meV per GPa.", "The remaining notes are on the crystal's structure and ground state.", "Learned potentials relaxed some other structures of this formula and put them higher, and DFT didn't calculate them, so one may still be lower."]}, "run_times": {"this_property": ["r²SCAN relaxation in a fixed cell, 7 runs (20 atoms, 150 k-points): from 14 s (1 step) to 26 s (4 steps) on 16 vCPUs (AMD EPYC), summing to 2.4 min.", "r²SCAN single point with band energies, 3 runs (20 atoms, 36 k-points, bands at 59 k-points): 10 to 13 s each on 16 vCPUs (AMD EPYC), summing to 35 s.", "Together these used 48 vCPU-minutes."]}}